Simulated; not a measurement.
{"formula": "HoGa3", "space_group": "P6_3/mmc", "property": "plasma frequency and Fermi velocity", "method": {"name": "r²SCAN", "program": "Our DFT code and BoltzTraP2 26.3.1", "known_error": "In our tests on 28 metals, its plasma frequencies missed the measured ones by 13% in the median and were mostly too high, most of all in the magnets Fe and FeSn, at 1.7 and 2.6 times the measured."}, "notes": ["BoltzTraP2 interpolated the bands from 1001 irreducible k-points. The sums over the Fermi surface are at 300 K, without spin–orbit coupling. The plasma frequency is Drude's, unscreened. All electrons are taken to have one mean free path λ, which isn't calculated. Correlations that make electrons heavier are left out.", "The remaining notes are on the crystal's structure and ground state.", "Ho is calculated as trivalent, with its 4f electrons held in the core, so their moment and levels are left out. Its PAW file is pslibrary's, regenerated with an added f projector that was set by agreement with VASP."], "values": {"plasma_frequency_eV": 5.04, "rms_fermi_velocity_1e5_m_per_s": 8.39, "resistivity_times_mean_free_path_1e-16_ohm_m2": 17.3, "lowest_plasma_frequency_eV": 4.66, "highest_plasma_frequency_eV": 5.72, "resistivity_times_mean_free_path_along_best_axis_1e-16_ohm_m2": 14.2, "resistivity_times_mean_free_path_along_worst_axis_1e-16_ohm_m2": 19.5}, "structure": {"cell": {"a": 6.076, "c": 9.339}, "sites": [["Ho", "2a", 0, 0, 0], ["Ho", "2c", "1/3", "2/3", 0.25], ["Ga", "6g", 0.5, 0, 0], ["Ga", "6h", 0.8137, 0.6274, 0.25]], "relaxed_in": "r²SCAN", "starting_structure": "a calculated one from the Materials Project"}, "ground_state": {"method": "r²SCAN", "program": "our DFT code", "energy_above_hull_meV_per_atom": 11, "magnetic_order_without_4f_moments": "none"}, "notes_on_the_results": {"notes": ["The plasma frequency is 4.66 eV in the ab plane and 5.72 along c, with a root mean square of 5.04. On their own k-mesh, these sums have 0.26 states per eV and atom at the Fermi level.", "The resistivity times λ is 19.5 × 10⁻¹⁶ Ω m² in the ab plane and 14.2 along c, with a harmonic mean of 17.3.", "The remaining notes are on the crystal's structure and ground state.", "The crystal lies 11 meV per atom above another structure of this formula, one from the Materials Project in space group P6_3/mmc too but with its atoms arranged differently."]}, "run_times": {"this_property": ["Our DFT code, r²SCAN single point with band energies, 9 runs (16 atoms, 245 k-points): from 15 s (bands at 30 k-points) to 85 s (bands at 1,001 k-points) on 16 vCPUs (Intel Xeon), summing to 7.3 min.", "BoltzTraP2, band interpolation and Boltzmann transport, 5 runs (16 atoms, 6 bands): from 6 s (30 irreducible k-points) to 18 s (1,001 irreducible k-points) on 4 vCPUs (AMD EPYC), summing to 45 s.", "Together these used 2.0 vCPU-hours."]}}